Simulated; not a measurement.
{"formula": "Pd5Cu4Ag", "space_group": "P4/mmm", "property": "optical response and colour of a metal", "method": {"name": "r²SCAN", "program": "dft", "known_error": "In our tests on 21 metals, its reflectance near 633 nm missed the measured one by 4 percentage points in the median, but by 19 to 28 in copper, TiN and AuAl₂, and in an earlier test by 38 in VN."}, "notes": ["The spectrum is that of independent particles, without local fields or spin–orbit coupling. The free electrons' damping isn't calculated, but taken as 0.1 eV. The transitions between bands are smeared by 0.1 eV, and their lifetimes, which would smooth peaks and dips, are left out.", "A reflectance is a flat surface's at normal incidence, and the colour is that of its mirror reflection in daylight. They and ε are means over polarisations. The film is free-standing and has that mean ε, and the sunlight is AM1.5G. The sphere is far smaller than the wavelength, and a value for a range is a mean over photon energy.", "r²SCAN puts the filled d bands of Cu too high, so any transitions from them begin too low, in a true metal by some tenths of an eV.", "The lowest plasmon is taken as the first energy at which ε₁ rises through zero with an ε₂ under 2, or under 5 if that zero is sharp."], "values": {"unscreened_plasma_energy_of_free_electrons_eV": 5.5, "least_unscreened_plasma_energy_over_polarisations_eV": 4.73, "polarisation_of_plasmon_and_onset": "across c", "lowest_plasmon_eV": null, "interband_onset_eV": null, "reflectance_percent": {"450 nm": 55, "550 nm": 60, "633 nm": 62, "650 nm": 63}, "permittivity_at_633_nm": {"ε1": -8.1, "ε2": 19}, "interband_ε2": {"0.5 eV": 29, "0.75 eV": 24, "1 eV": 28, "1.25 eV": 25, "1.5 eV": 23, "2 eV": 18, "3 eV": 10, "5 eV": 5.4}, "plasmonic_quality_−ε1/ε2_at_633_nm": 0.43, "colour_CIELAB": {"L*": 82, "a*": 1, "b*": 4, "C*": 4}, "sunlight_absorbed_by_an_opaque_piece_percent": 36, "daylight_through_a_10_nm_film_percent": 27, "width_of_hyperbolic_range_eV": 0.0, "absorption_of_a_small_sphere_in_water_um2_per_um3": {"400 to 700 nm": 20, "700 to 1350 nm": 5.3}, "mean_interband_ε2_from_800_to_2500_nm": 25}, "structure": {"cell": {"a": 2.97, "c": 15.662}, "sites": [["Pd", "1a", 0, 0, 0], ["Pd", "2g", 0, 0, 0.1913], ["Pd", "2g", 0, 0, 0.3818], ["Cu", "2h", 0.5, 0.5, 0.0957], ["Cu", "2h", 0.5, 0.5, 0.2871], ["Ag", "1d", 0.5, 0.5, 0.5]], "relaxed_in": "r²SCAN", "starting_structure": "a calculated one from the Alexandria database"}, "ground_state": {"method": "r²SCAN", "program": "dft", "energy_above_hull_meV_per_atom": 7, "magnetic_order": "none"}, "notes_on_the_results": {"notes": ["The free electrons' plasma energy is 5.50 eV (5.8 across c and 4.7 along c). The plasmon is given for light polarised across c, where the crystal conducts best. That polarisation's ε₁ first rises through zero at 7.11 eV, but with an ε₂ of 2.4 that is too damped to count as a plasmon. With such a loss a zero counts only if its width is under a fifth of its energy, and this one's width is 3.28 eV. That polarisation has no plasmon up to 24 eV.", "For light polarised across c, the ε₂ of the transitions between bands is already over 1 at 0.3 eV, the lowest energy that is looked at, so no onset is given.", "The absorption of a small sphere of it in water has no strong, clear peak between 0.5 and 5 eV, but rises to 83 μm² per μm³ by 5 eV. The sphere's plasmon needs ε₁ near −3.5 and a small ε₂."]}, "run_times": {"this_property": ["r²SCAN single point with independent-particle optics (10 atoms, 484 k-points, 242-point k-mesh for the optics, 164 bands, k·p interpolation between the k-points): 2.3 min on 4 vCPUs (AMD EPYC)."]}}